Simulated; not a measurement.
{"formula": "Fe2NiAl4", "space_group": "I4/mmm", "property": "magnetocrystalline anisotropy and orbital moments", "method": {"name": "r²SCAN with spin–orbit coupling, in the projected form, by second variation, summed by tetrahedra, without the spins' canting", "program": "dft", "known_error": "On 20 ferromagnetic metals in our tests, given their measured structures and orders, it had the measured easy direction for 16 and the anisotropy constant within a factor of two for 10, but another order can reverse its sign. r²SCAN has no unique form for spins that can tilt. On 60 random magnets with small cells, in the DFT code but with smearing, older PAW data and coarser k-meshes, the spin–orbit part in its multicollinear form, which we trust less, differed from the projected form's by a median of 21%, and had the other sign for 6."}, "notes": ["The anisotropy is for 0 K, and includes the dipolar energy. We haven't tested the orbital moments against measurements.", "The remaining notes are on the crystal's structure and ground state.", "r²SCAN puts the magnetic metals Cr, Fe and Co too low in energy beside many of their compounds, so one that has been made can seem unstable, most of all where that element is among its competing phases.", "r²SCAN can give a metal moments that are too large, or that the real one lacks, and can choose the wrong order."], "caution": "Some of these results are doubtful; see the notes after them.", "structure": {"cell": {"a": 5.767, "c": 5.691}, "sites": [["Fe", "4c", 0, 0.5, 0], ["Ni", "2a", 0, 0, 0], ["Al", "8f", 0.25, 0.25, 0.25]], "relaxed_in": "r²SCAN", "starting_structure": "a calculated one from the Alexandria database"}, "values": {"anisotropy_constant_MJ_per_m3": -0.092, "anisotropy_energy_meV_per_magnetic_atom": -0.027, "easy_plane_at_right_angles_to": "c", "direction_is_clear_of_the_k_point_error": true, "orbital_moments_μB": {"spins along c": {"Fe": 0.042}, "spins along a": {"Fe": 0.041}}}, "ground_state": {"method": "r²SCAN", "program": "dft", "energy_above_hull_meV_per_atom": 77, "magnetic_order": "antiferromagnetic"}, "notes_on_the_results": {"notes": ["In the calculated order, spins are opposed in all of the Fe–Fe pairs at 2.85 Å and in all at 4.08 Å. The real crystal's pattern can be another.", "Spin–orbit coupling is added to the collinear state by second variation. In r²SCAN the spin moments within atomic spheres are Fe ±2.01 μB.", "The spins lie in the plane at right angles to c. Along c they cost 0.0272 meV per magnetic atom more, so K = −0.092 MJ/m³, to within about 0.026 from the k-points and how they are summed.", "In meV per magnetic atom, the energy along a less that along c is made of +0.0017 from spin–orbit coupling in second variation with smearing, −0.0152 from removing the smearing and −0.0137 from the dipolar fields between the atoms (without a sample's shape). Half the change in each element's spin–orbit energy is Fe +0.0093, Ni −0.0103, Al +0.0003. That splits what two elements cause together equally between them, and would add up to the first part if second order were exact. Here the shares add up to −0.0007, which is far from it, so they are at best a rough guide to which element causes the anisotropy.", "Orbital moments are means over a site's atoms, projected on orthogonalised (Löwdin) atomic orbitals, in second variation, and positive where parallel to the atom's spin.", "The elements' parts nearly cancel, so second variation may be far off a self-consistent result.", "The dipolar part is summed over the spin density of the run without spin–orbit coupling. It leaves out each atom's field on itself, taking an atom to be all the points that lie nearest to it. With touching spheres as the atoms, it would be −0.0107 meV per magnetic atom, in place of −0.0137.", "In its projected form, r²SCAN sees the spin density only along the direction that is being tested, so a tilt of the spins away from that direction has no exchange field. Symmetry lets the spins cant when they lie along some of these directions. The projected form leaves out the energy of that canting, which can exceed the whole anisotropy, and reverse its sign.", "By the DFT code's own check, second variation's spin–orbit part may be off even in sign, through terms of higher order in the coupling or too coarse a k-mesh.", "The finest k-mesh has 4,096 points. The directions' energies are summed on it by tetrahedra, which have no smearing but converge more slowly with the k-mesh. The density, the spin and orbital moments and the elements' shares have a Gaussian smearing of 0.1 eV. The PAW data and the cutoff, of 561 eV, are the defaults of the DFT code."]}, "run_times": {"this_property": ["r²SCAN single point (7 atoms, 8×8×8 k-mesh, spin-polarised): 17 s on 4 vCPUs (Intel Xeon).", "NumPy and SciPy, dipolar sum over the spin density: 2 s on 4 vCPUs (Intel Xeon).", "r²SCAN single point with force-theorem magnetic anisotropy, continued from the converged state (7 atoms, 8×8×8 k-mesh, 16×16×16 k-mesh for the non-self-consistent bands, spin-polarised): 2.5 min on 4 vCPUs (Intel Xeon).", "Together these used 11 vCPU-minutes."]}}